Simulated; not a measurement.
{"fragment": "NH2NH", "formula": "H3N2", "covered_by": "C6H6*, 2 in the cell, or 1.1 a nm²", "abbreviations": {"C6H6": "benzene, C6H6"}, "face": "Mo(110)", "about": "Part of a network of reactions for the thermal atomic layer deposition of Mo on itself. The slab was cut from the crystal at rev-vdW-DF2's lattice (a = 3.149 Å), and is 6.7 Å thick, with its lowest 50% of atoms held. In rev-vdW-DF2's tests of this slab with Cl, CO and an adatom, a finer k-mesh than the energies' moved an energy of adsorption by up to 0.03 eV (1.5%), a wider cell (where the site was the same) by 0.02 eV (0.8%), and more held layers by 0.02 eV (0.9%), where the percentages are of those energies' mean size. ", "method": "Plane-wave PAW DFT in our DFT code. rev-vdW-DF2 made the structures and vibrations, from starts that learned potentials proposed, and r²SCAN+rVV10, optB88-vdW and RPBE are single points on those structures. optB88-vdW is close kin to rev-vdW-DF2, so their agreement shows little. RPBE has no dispersion, so it binds large fragments too weakly, to the slab and to each other. A star marks what is adsorbed. Energies are electronic, with no zero-point energy unless they say so. PET-MAD ran with D3 dispersion. The slab is Mo100, with its lowest 50 atoms held, in a cell of 1.75 nm² by 22.5 Å, with a dipole correction. Its k-mesh is 2×2 shifted for structures and 3×3 for energies, which are extrapolated from a Gaussian smearing of 0.2 eV. Each energy had a search for lower electronic states. rev-vdW-DF2's also tested for a magnet, and the other methods have spin only where it found one. In a bond or a structure the slab's atoms are marked (s) and the layer's (l), and z is from the slab's highest atom under the layer alone. Atoms count as bonded within 1.22 times the sum of their covalent radii plus 0.1 Å, and hollows of different stacking aren't told apart. Wavenumbers are with the slab held still, so by the reduced mass the stretch of a bond to one of its atoms is too low, by up to about half where that atom is much the lighter. The layer is held still too, so the stretch of a heavy atom's bond to one of its light atoms can be several times too low. The layer's copies are spectators, and whatever the equation names is added to them. Every structure has that same count, which stay whole on the slab but are arranged anew, and its energy is taken against the layer alone, as its own search arranged it, which needn't be the lowest way. What is added can squeeze the spectators into the rest of a small cell, which can cost more than on a wide face at this coverage. Only a metal atom that is added, bare or in a complex, may bond to spectators, and not if one of its ligands is their like. Any other bond to one counts as another species, and so as another step. Whether such a layer would form, or last at a process's temperature, isn't tested here.", "the_layer_alone_in_rev-vdW-DF2": {"copies_by_their_bonds": {"C to 1 Mo (×3); C to 2 Mo (×2); C to 3 Mo": 2}}, "known_errors": ["Against 9 binding energies of H, O and small molecules on Ru, Rh and Ir, derived from measurements, the mean absolute error was 0.33 eV (29% of the mean size) in rev-vdW-DF2, 0.49 (43%) in r²SCAN+rVV10, 0.33 (29%) in optB88-vdW and 0.29 (25%) in RPBE. In rev-vdW-DF2, all of them were too strong. RPBE's error is mostly that of NH₃ and two alkanes, which it binds too weakly or not at all. In rev-vdW-DF2, 7 differences between them of over 0.2 eV (0.61 on average) were 25% off, and 100% had the right sign. So rev-vdW-DF2 missed our pass mark (0.2 eV and 25%, with differences under 50% off and 85% right in sign). Trends between faces are barely tested. No measured case had a halogen, a precursor or a large ligand, or was on Mo or a compound.", "That check is of clean faces. Among spectators only two values were checked, water's binding among O on Ru and CO's barrier to burning among O on Rh (with 0.44 of a layer, against the measured 0.5), and the mean absolute error was 0.18 eV (20% of the mean size) in rev-vdW-DF2, 0.33 (37%) in r²SCAN+rVV10, 0.18 (21%) in optB88-vdW and 0.27 (30%) in RPBE. These are too few for a pass.", "A lower arrangement may exist. A fragment that is no step's reactant has seldom had such a start.", "Of 161 random states and tops on covered faces, a search twice as long from another seed found one lower by over 0.1 eV for 29 (18%), by 1.12 eV at most, and only a higher one for 25. It found one for 1 of the 2 that had none.", "In 14 random cases with no spin in the narrower cells, VASP's r²SCAN+rVV10 gave the saddles' heights over their two ends within 0.008 eV of this program's on average (1.0% of their mean size), and 0.04 eV at worst."], "search": "The learned potential PET-MAD relaxed 73 starts, and then 32 changes to the lowest. Some were set aside, as it bonded to a spectator (2 starts). Another learned potential relaxed the lowest again. DFT relaxed 4 of the proposed structures.", "reaction": "2 NH3(g) → NH2NH* + 1.5 H2(g)", "its_energy_eV": {"covered": {"rev-vdW-DF2": -0.28, "r²SCAN+rVV10": -0.24, "optB88-vdW": -0.3, "RPBE": 0.7, "range": "1.00 eV, 263% of their mean size (0.06 eV without RPBE)", "signs": "differ, but only by RPBE's"}, "clean": {"rev-vdW-DF2": -0.38, "r²SCAN+rVV10": -0.35, "optB88-vdW": -0.4, "RPBE": 0.56}}, "rise_from_the_clean_face_eV": {"rev-vdW-DF2": 0.1, "r²SCAN+rVV10": 0.11, "optB88-vdW": 0.1, "RPBE": 0.14, "range": "0.04 eV, 36% of their mean size (0.01 eV without RPBE)", "signs": "agree"}, "in_rev-vdW-DF2": {"bonded": "N to 2 Mo; N to 1 Mo", "bonded_on_the_clean_face": "N to 2 Mo; N to 1 Mo", "bonds_to_the_slab_Å": {"N1–Mo(s)": [2.16, 2.2], "N3–Mo(s)": [2.27]}, "own_bonds_Å": {"N1–H2": 1.03, "N1–N3": 1.46, "N3–H4": 1.03, "N3–H5": 1.03}, "bader_charge_e": -0.53, "bader_charges_e": {"N1": -0.85, "H2": 0.35, "N3": -0.74, "H4": 0.36, "H5": 0.36}, "work_function_eV": {"the_layer_alone": 4.02, "with_it": 3.65}, "wavenumbers_cm-1": "172 209 348 371 466 562 675 858 1037 1186 1293 1539 3242 3308 3336", "to_the_nearest_spectators_Å": ["H4–H(l) 3.83", "H4–H(l) 4.46"], "structure_Å": "N1 0.00 0.00 1.60; H2 -0.02 0.62 2.42; N3 -0.17 -1.39 2.01; H4 -1.02 -1.50 2.59; H5 0.65 -1.73 2.54; Mo(s) -1.30 0.42 -0.07; Mo(s) 1.42 0.28 -0.05; Mo(s) -0.33 -2.27 -0.08; H(l) -4.25 0.49 2.11; H(l) -4.03 -4.78 2.59"}, "notes": ["Some of the clean face's values are from a cell of another width."], "run_times": ["a search for a fragment's layers with the learned potential PET-MAD (172 atoms): 2,164 s on 16 vCPUs (Intel Xeon).", "anneals by molecular dynamics, and relaxations with a learned potential, and not DFT (124 atoms): 101 s on one shared H100.", "relaxations with a learned potential, and not DFT, 2 runs (124 to 129 atoms): 2 s each on one shared H100.", "rev-vdW-DF2 relaxation of a slab in our DFT code, 8 runs (124 to 129 atoms): 202 to 845 s each on 16 vCPUs (AMD EPYC, Intel Xeon).", "rev-vdW-DF2 single point on a slab in our DFT code, with a search for lower electronic states, 4 runs (124 to 129 atoms): 50 to 948 s each on 16 vCPUs (AMD EPYC, Intel Xeon).", "a search for a fragment's poses with the learned potential PET-MAD (105 atoms): 200 s on 16 vCPUs (Intel Xeon).", "a search for a fragment's poses among spectators with the learned potential PET-MAD (129 atoms): 336 s on 16 vCPUs (AMD EPYC).", "r²SCAN+rVV10 single point on a slab in our DFT code, with a search for lower electronic states, 2 runs (124 to 129 atoms): 236 to 348 s each on 16 vCPUs (AMD EPYC).", "optB88-vdW single point on a slab in our DFT code, with a search for lower electronic states, 2 runs (124 to 129 atoms): 100 to 151 s each on 16 vCPUs (AMD EPYC).", "RPBE single point on a slab in our DFT code, with a search for lower electronic states, 2 runs (124 to 129 atoms): 72 to 128 s each on 16 vCPUs (AMD EPYC).", "rev-vdW-DF2 force constants of an adsorbate by finite differences in our DFT code (129 atoms): 1,386 s on 16 vCPUs (AMD EPYC)."]}